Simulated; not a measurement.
{"formula": "La5Pt", "space_group": "Cm", "property": "relaxed structure and formation energy", "method": {"name": "r²SCAN", "program": "our DFT code", "known_error": "On alloys and other crystals with few anions or none in our tests, it missed measured formation enthalpies by 0.05 eV per atom and volumes by 1.5% on average. Its competing phases and elements may have used any of our builds. Put on one zero, their energies agreed within 0.13 meV per atom in nine of ten, but about one magnetic run in fifty ended in another state."}, "notes": ["A learned potential took the relaxation's first steps, and DFT finished it. No distortion of lower symmetry was looked for, except any that an order of spins or orbitals brings, so the crystal may be unstable against one.", "The values with spin–orbit coupling rest on a further run, with no atom moved and the spins started along c. All the others leave it out. In our tests on six compounds, our DFT code and VASP differed by 0.01 eV per atom on average in the coupling's effect on the formation energy.", "The hull is built from a list of measured and predicted phases of these elements, in the same method. Most of those were relaxed by a learned potential and then loosely by DFT, which in a few left the potential's cell as it was.", "In our tests the cohesive energies of 22 transition metals missed by 0.4 eV per atom on average, and a compound carries its elements' errors in proportion.", "The states at the Fermi level are averaged over about 0.1 eV.", "A label such as La1 counts that element's sites, in the structure's order.", "The formation energy is relative to double hcp La and fcc Pt.", "Our list of phases has no other structure of this formula, so none was compared.", "r²SCAN can give a metal moments that are too large, or that the real one lacks, and can choose the wrong order."], "caution": "Some of these results are doubtful; see the notes after them.", "values": {"formation_energy_eV_per_atom": -0.39, "energy_above_hull_meV_per_atom": 79, "cohesive_energy_eV_per_atom": 4.61, "band_gap_eV": 0.0, "states_at_fermi_level_per_eV_per_atom": 0.92, "unenhanced_sommerfeld_coefficient_mJ_per_K2_per_mol_of_atoms": 2.16, "density_g_per_cm3": 7.01, "volume_Å3_per_atom": 35.11, "magnetic_order": "ferrimagnetic", "kind_of_order_is_decided_in_this_method": true, "net_moment_μB_per_formula_unit": 0.19, "formation_energy_with_spin_orbit_eV_per_atom": -0.379, "band_gap_with_spin_orbit_eV": 0.0, "states_at_fermi_level_with_spin_orbit_per_eV_per_atom": 0.94, "dimensions_of_bonding": 3, "is_polar": true, "nearest_neighbours_Å": {"La–Pt": 2.97, "La–La": 3.69}, "neighbours": {"La1": "11 La at 3.69 to 3.92 Å", "La2": "2 Pt at 3.01 Å (79° apart) and 10 La at 3.74 to 3.95 Å", "La3": "2 Pt at 2.99 Å (80° apart) and 10 La at 3.69 to 3.95 Å", "La4": "2 Pt at 2.97 Å (80° apart) and 11 La at 3.69 to 3.93 Å", "La5": "12 La at 3.69 to 3.92 Å and 1 Pt at 3.84 Å", "Pt": "7 La (6 at 2.97 to 3.01 and 1 at 3.84 Å) and 2 Pt at 3.84 Å"}, "lowest_mixture_of_other_formulas": [{"formula": "La7Pt3", "space_group": "P6_3mc", "share_of_atoms": 0.556, "formation_energy_eV_per_atom": -0.844, "structure_is_from": "the Materials Project"}, {"formula": "La", "share_of_atoms": 0.444}], "energy_above_that_mixture_meV_per_atom": 79}, "structure": {"cell": {"a": 12.641, "b": 3.835, "c": 9.036, "beta": 105.9}, "sites": [["La", "2a", 0, 0, 0], ["La", "2a", 0.0625, 0, 0.4294], ["La", "2a", 0.2987, 0, 0.187], ["La", "2a", 0.3716, 0, 0.6355], ["La", "2a", 0.6828, 0, 0.8013], ["Pt", "2a", 0.7406, 0, 0.4062]], "relaxed_in": "r²SCAN", "before_relaxation": {"source": "a calculated one from the Alexandria database", "space_group": "Cm", "cell": {"a": 12.524, "b": 3.811, "c": 8.783, "beta": 107.31}, "sites": [["La", "2a", 0, 0, 0], ["La", "2a", 0.0383, 0, 0.4173], ["La", "2a", 0.2861, 0, 0.1614], ["La", "2a", 0.3484, 0, 0.6228], ["La", "2a", 0.6528, 0, 0.7769], ["Pt", "2a", 0.7137, 0, 0.373]]}}, "notes_on_the_results": {"notes": ["In a separate calculation of its elastic constants at 0 K, a strain lowered the structure's energy, so it came out mechanically unstable. These values are for it undistorted."]}, "run_times": {"relaxation_and_ground_state": ["The learned potential PET-MAD, first guess at the structure, which DFT may not use (6 atoms): 14 s on 4 vCPUs (AMD EPYC).", "Our DFT code, r²SCAN single point, 13 runs (6 atoms): from 36 s (150 k-points, light settings) to 7.3 min (150 k-points, spin-polarised, light settings) on 4 vCPUs (Intel Xeon), summing to 31 min.", "Our DFT code, r²SCAN relaxation, 4 runs (6 atoms): from 48 s (180 k-points, 10 steps) to 3.5 min (200 k-points, spin-polarised, 9 steps) on 16 vCPUs, summing to 7.3 min.", "Our DFT code, r²SCAN single point with band energies (6 atoms, 480 k-points, bands at 314 k-points, spin-polarised): 1.9 min on 16 vCPUs (Intel Xeon).", "Our DFT code, r²SCAN single point with density of states (6 atoms, 108 k-points, 864-point k-mesh for the density of states, spin-polarised): 41 s on 16 vCPUs (Intel Xeon).", "Our DFT code, r²SCAN+SOC single point with density of states (6 atoms, 108 k-points, 864-point k-mesh for the density of states): 3.6 min on 16 vCPUs (Intel Xeon).", "Together these used 5.7 vCPU-hours."]}}